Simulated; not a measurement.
{"formula": "KAgHfTe2Se", "space_group": "P2_1/m", "property": "point defect", "of": {"defect": "N on Se's site"}, "method": {"name": "DD-RSH-CAM supercell at one k-point, with the atoms held where r²SCAN+rVV10 left them after a search in PBEsol, and corrected for its size", "program": "VASP 6.6.1, with our DFT code for the band gap and the permittivities, our DFT code for the step to the valence-band top, and pydefect 0.10.1 for the correction", "known_error": "Four deep acceptors' levels were 0.4 to 1.2 eV deeper than measured. Any check of this hybrid's levels against measurement, here or in the notes, used r²SCAN's step from the supercell's highest filled level to the valence-band top. None was repeated with the hybrid's own step, which is used here. That step is calculated in our DFT code, and is taken to be the same in VASP."}, "notes": ["Only the nearest neighbours are listed, so longer bonds may be left out.", "A shallow level's depth isn't the hybrid's own, since the model takes its mass and permittivity from the study in r²SCAN.", "The remaining notes are on the crystal's structure and ground state.", "r²SCAN+rVV10 puts Cu's and Ag's filled d levels too high, so such a compound's gap is typically 0.6 to 1.1 eV too narrow, and can close."], "caution": "Some of these results are doubtful; see the notes after them.", "structure": {"cell": {"a": 8.557, "b": 4.096, "c": 10.297, "beta": 109.94}, "sites": [["K", "2e", 0.2404, 0.25, 0.2254], ["Ag", "2e", 0.4261, 0.25, 0.8989], ["Hf", "2e", 0.8219, 0.25, 0.3454], ["Te", "2e", 0.4067, 0.25, 0.6268], ["Te", "2e", 0.7803, 0.25, 0.0597], ["Se", "2e", 0.9594, 0.25, 0.627]], "relaxed_in": "r²SCAN+rVV10", "starting_structure": "a calculated one from the Open Quantum Materials Database"}, "values": {"host_band_gap_eV": 0.79, "stable_charges": [0, -1], "transition_levels": [{"charges": "0/-1", "above_valence_band_eV": 0.03, "below_conduction_band_eV": 0.76, "kind": "shallow acceptor"}]}, "ground_state": {"method": "r²SCAN+rVV10", "program": "our DFT code", "energy_above_hull_meV_per_atom": 0, "magnetic_order": "none"}, "notes_on_the_results": {"notes": ["Those differ slightly, which adds to the error of any difference between the runs, and can by itself fail a check.", "Charges from +1 to −1 were calculated, in a supercell of 48 atoms whose images lie 10.9 Å apart. There, at one mean-value k-point, away from Γ, VASP relaxed ten defect structures with PBEsol, and then, with r²SCAN+rVV10, the best at each charge that the defect held. A relaxation stops, often at its first step in the second functional, once it is predicted to gain under 4 meV more in the first or 8 meV in the second, and that gain is counted. One that runs out of steps may have up to 50 meV left. The size correction (after Kumagai and Oba) uses a static permittivity of 9 to 25 by axis, from our DFT code's perturbation theory with r²SCAN. That functional gives this crystal a direct gap of only 0.35 eV, so the permittivity is a rough one, from a coarse k-mesh that avoids the points of high symmetry.", "VASP then ran DD-RSH-CAM on two of the defect's structures and on the perfect cell, with the atoms held. Those are the states that were stable in r²SCAN or might become so, and the hybrid hasn't tested any other charge. The valence-band top is the perfect cell's highest level, moved by DD-RSH-CAM's own step from its k-point to the true top, and the gap of 0.8 eV is DD-RSH-CAM's by our DFT code. These values leave out spin–orbit coupling, which narrows the ground state's gap by 0.04 eV. The step from the perfect cell's highest filled level to the valence-band top is 0.55 eV, by two DD-RSH-CAM runs in our DFT code on r²SCAN+rVV10's structures: the perfect supercell at its one k-point, and the crystal's own cell on a k-mesh. Having only one k-point shifts that level, usually downwards through the exact exchange, and counting the step from it cancels that error. DD-RSH-CAM's share of exact exchange falls from 100% at short range to 12% at long range, which is the inverse of the crystal's electronic permittivity, and is half way between at 0.4 Å. Where a band edge is made of d levels whose shell isn't full, DD-RSH-CAM's gap can be far too wide: by 1 to 3 eV in the monoxides from MnO to NiO (Liu et al., 2020, J. Phys.: Condens. Matter 32, 015502). In our tests it is 0.7 eV too wide in TiO₂, whose shell is empty, and in LiCoO₂, whose cobalt has no moment, it is 6.5 eV where HSE06 gives 4.2.", "As the Fermi level rises through the gap, the defect's charge goes from 0 to −1. (0/−1) is shallow: no deeper state of its hole was found, and a hydrogen-like model with a calculated band mass of 0.44 free-electron masses binds it by roughly 0.028 eV. No positive state was found to be stable in the gap.", "Counting from the valence-band top, the study from r²SCAN+rVV10's energies, in HSE06's gap of 0.6 eV, has (0/−1) shallow, about 0.028 eV from the valence-band top by a hydrogen-like model.", "At a charge of −1, it has 3 Hf at 2.07 Å, where Se had 3 Hf at 2.73 Å and 2 K at 3.35 Å (of which 2 K are now 3.96 Å away), and lies 0.7 Å off the site."]}, "run_times": {"this_property": ["Our DFT code, r²SCAN DFPT permittivity and Born charges with their ground state (12 atoms, 120 k-points, further k-points of its own for the field's response): 3.3 min on 16 vCPUs (Intel Xeon).", "Our DFT code, RPA@r²SCAN dielectric matrix at one q-point with its ground state (12 atoms, 2 k-points, 1,415 empty bands, 150 eV screening cutoff): 65 s on 16 vCPUs (Intel Xeon).", "Our DFT code, DD-RSH-CAM single point, 2 runs (12 atoms, 48 k-points): 3.8 to 6.0 min each on 16 vCPUs (Intel Xeon).", "Our DFT code, DD-RSH-CAM's screened stand-in single point with band energies, 2 runs (12 atoms, 48 k-points): 5.5 min (bands at 5 k-points) and 7.5 min (bands at 3 k-points) on 16 vCPUs (Intel Xeon).", "Our DFT code, r²SCAN single point, 2 runs (12 atoms): 18 s (32 k-points) and 43 s (120 k-points) on 4 vCPUs (Intel Xeon).", "Our DFT code, r²SCAN single point with band energies, 2 runs (12 atoms, 72 k-points): 15 s (bands at 120 k-points) and 21 s (bands at 37 k-points) on 16 vCPUs.", "Our DFT code, r²SCAN single point with band energies (12 atoms, 70 k-points, bands at 4 k-points): 27 s on 4 vCPUs (Intel Xeon).", "Our DFT code, HSE06 single point with band energies, 2 runs (12 atoms, 48 k-points): 6.0 min (bands at 3 k-points) and 6.5 min (bands at 5 k-points) on 16 vCPUs (Intel Xeon).", "Our DFT code, HSE06 single point (12 atoms, 48 k-points): 2.9 min on 16 vCPUs (Intel Xeon).", "Our DFT code, r²SCAN DFPT permittivity and Born charges with their ground state (12 atoms, 30 k-points): 5.8 min on 16 vCPUs (Intel Xeon).", "Our DFT code, r²SCAN DFPT Γ-point phonons with their ground state (12 atoms, 30 k-points): 23 min on 16 vCPUs (Intel Xeon).", "pydefect, finite-size charge corrections, 10 runs: 2 to 3 s each on 4 vCPUs, summing to 23 s.", "Our DFT code, DD-RSH-CAM single point of the perfect supercell for the step to the valence-band top (48 atoms, 1 k-point): 22 s on 16 vCPUs (Intel Xeon).", "Our DFT code, DD-RSH-CAM single point with band edges for the step to the valence-band top (12 atoms, 54 k-points): 49 s on 16 vCPUs (Intel Xeon).", "Its runs, timed or not, include those on the perfect crystal, and the semilocal search for the defect's structures."]}}